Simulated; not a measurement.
{"formula": "RbGaBP2O8(OH)", "space_group": "P2_1/c", "property": "refractive index and optical absorption", "method": {"name": "r²SCAN by independent particles, moved to HSE06's gap, without excitons, local fields, phonons or spin–orbit coupling", "program": "dft", "known_error": "In our tests on 54 crystals with direct gaps over 1.2 eV, it missed the refractive index measured below the gap by 3% on average, while Abbe numbers were about a quarter too high, and absorption near the edge was often only half the measured."}, "notes": ["The onsets share the error of HSE06's gap. In our tests on 19 crystals other than halides to which it gave over 6 eV, HSE06 missed the measured gap, mostly an edge of absorption, by 0.65 eV on average, and was usually too narrow.", "The remaining notes are on the crystal's structure and ground state.", "The gap in r²SCAN is typically 20 to 30% too narrow, by our tests."], "structure": {"cell": {"a": 9.356, "b": 8.375, "c": 9.569, "beta": 103.07}, "sites": [["Rb", "4e", 0.1898, 0.106, 0.0607], ["Ga", "4e", 0.2039, 0.6548, 0.934], ["H", "4e", 0.3957, 0.0668, 0.5036], ["B", "4e", 0.3339, 0.0553, 0.6979], ["P", "4e", 0.0711, 0.5628, 0.2075], ["P", "4e", 0.4172, 0.7367, 0.7222], ["O", "4e", 0.0782, 0.5136, 0.8035], ["O", "4e", 0.0812, 0.6606, 0.0758], ["O", "4e", 0.1026, 0.6593, 0.3467], ["O", "4e", 0.189, 0.0753, 0.7284], ["O", "4e", 0.3092, 0.0449, 0.5392], ["O", "4e", 0.3494, 0.6278, 0.8164], ["O", "4e", 0.3505, 0.7147, 0.5638], ["O", "4e", 0.4117, 0.5858, 0.2683], ["O", "4e", 0.4151, 0.2003, 0.7494]], "relaxed_in": "r²SCAN", "starting_structure": "a measured one from the Crystallography Open Database"}, "values": {"refractive_index_at_long_wavelengths": 1.58, "electronic_permittivity": 2.48, "refractive_index_at_589_nm": 1.59, "refractive_index_at_589_nm_by_polarisation": {"along b": 1.58, "at 47° from a": 1.59, "at 34° from c": 1.59}, "birefringence_at_long_wavelengths": 0.012, "birefringence_at_589_nm": 0.012, "abbe_number": 86, "onset_of_direct_absorption_at_1_per_μm_eV": 7.72, "onset_above_band_gap_eV": 0.81, "onset_of_direct_absorption_at_10_per_μm_eV": 8.57, "direct_absorption_at_589_nm_per_μm": 0, "efficiency_of_an_ideal_solar_cell_0.5_μm_thick_by_direct_absorption_percent": 0.0}, "ground_state": {"method": "r²SCAN", "program": "dft", "energy_above_hull_meV_per_atom": 0, "magnetic_order": "none"}, "notes_on_the_results": {"notes": ["Every transition is moved up by 1.19 eV, which makes the least direct gap 6.92 eV, as in HSE06. The band gap in HSE06 is 6.90 eV, and without phonons nothing is absorbed between the two.", "The transition across r²SCAN's least direct gap, at Γ, is weak: its Kane energy 2|p|²/m is 0.08 eV, as a mean over polarisations. That is summed over the 2 transitions within about 0.03 eV of the lowest. The first transition at that point whose mean Kane energy is 1 eV or more lies 1.59 eV higher.", "Direct absorption that is under 1 per μm, but can still matter in a thick piece, begins at the least direct gap of 6.92 eV.", "Some polarisation reaches 1 per μm at 7.54 eV, and at 7.81 eV all of them do, a spread of 0.27 eV. The first polarisation lies at 51° from c and the last along b, 90° apart.", "Up to 14 eV, the mean ε₂, smoothed by 0.1 eV, has a peak of 2.8 at 12.3 eV."]}, "run_times": {"this_property": ["HSE06 single point with band energies (60 atoms, 8 k-points, bands at 4 k-points): 29 s on 32 vCPUs (AMD EPYC).", "r²SCAN single point with independent-particle optics (60 atoms, 24 k-points, 12-point k-mesh for the optics, 354 bands, k·p interpolation between the k-points): 59 s on 16 vCPUs (AMD EPYC).", "r²SCAN single point with independent-particle optics (60 atoms, 24 k-points, 1 k-point for the optics, 115 empty bands): 27 s on 16 vCPUs (AMD EPYC).", "Together these used 38 vCPU-minutes."]}}